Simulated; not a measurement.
{"formula": "BHSe", "space_group": "C2/m", "property": "electric field gradients and quadrupole couplings", "method": {"name": "r²SCAN+rVV10", "program": "dft", "known_error": "In our tests on 74 crystals, 83 quadrupole couplings of various elements lay typically 10% from the measured ones, and within 25% four times in five, though small ones can be far off."}, "notes": ["The gradients are for atoms at rest. Vzz is the tensor's principal value of largest size. A coupling is the size of eQVzz/h, for the isotope's tabulated quadrupole moment Q (Stone, IAEA, INDC(NDS)-0833, 2021).", "Our tests had no ²H.", "The remaining notes are on the crystal's structure and ground state.", "The gap in r²SCAN+rVV10 is typically 20 to 30% too narrow, by our tests."], "values": {"sites": {"B": {"Vzz_1e21_V_per_m2": -2.01, "asymmetry": 0.17, "Vzz_axis": "towards a neighbouring H", "isotope": "11B", "quadrupole_coupling_size_MHz": 1.97, "highest_NQR_line_MHz": 0.991}, "H": {"Vzz_1e21_V_per_m2": 1.98, "asymmetry": 0.02, "isotope": "2H", "quadrupole_coupling_size_MHz": 0.137, "highest_NQR_line_MHz": 0.103}, "Se": {"Vzz_1e21_V_per_m2": -14.8, "asymmetry": 0.57}}}, "structure": {"cell": {"a": 11.121, "b": 3.261, "c": 4.867, "beta": 90.52}, "sites": [["B", "4i", 0.1549, 0, 0.435], ["H", "4i", 0.0764, 0, 0.2671], ["Se", "4i", 0.336, 0, 0.3006]], "relaxed_in": "r²SCAN+rVV10", "starting_structure": "a calculated one from the Alexandria database"}, "ground_state": {"method": "r²SCAN+rVV10", "program": "dft", "energy_above_hull_meV_per_atom": 67, "magnetic_order": "none"}, "notes_on_the_results": {"notes": ["By Löwdin's projections, B's p orbital along the axis of Vzz holds 0.96 electrons, and the two across it 0.69 each on average. These counts move charge from anions to cations, so they compare only between sites with like neighbours, and to about 0.03 electron. In our tests such counts followed large changes of a gradient, but not always those of about 10%."]}, "run_times": {"this_property": ["r²SCAN+rVV10 single point with electric field gradients (6 atoms, 480 k-points): 12 s on 4 vCPUs (Intel Xeon).", "r²SCAN+rVV10 single point (6 atoms, 480 k-points): 13 s on 4 vCPUs (Intel Xeon).", "Together these used 1.7 vCPU-minutes."]}}